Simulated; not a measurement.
{"formula": "Ca4Mn3AlO10", "space_group": "Pm", "property": "electric field gradients and quadrupole couplings", "method": {"name": "r²SCAN+U (U = 1.7 eV on Mn)", "program": "dft", "known_error": "In our tests on 74 crystals, none a known magnet or with a U, 83 quadrupole couplings lay typically 10% from the measured ones, but small ones can be far off, and in four salts with nearly degenerate d orbitals Fe's Mössbauer splittings were mostly 1.6 to 3 times too large."}, "notes": ["The gradients are for atoms at rest. Vzz is the tensor's principal value of largest size. A coupling is the size of eQVzz/h, for the isotope's tabulated quadrupole moment Q (Stone, IAEA, INDC(NDS)-0833, 2021). A site's number counts its element's sites in the structure's order.", "The gradients are those of the magnetic state, whose order, uneven filling of the orbitals or slight distortion can give a site a gradient or an asymmetry that the structure's symmetry forbids. Where it makes a site's atoms differ, the largest is given. An NQR line leaves out the hyperfine field of that order, which would split it.", "The remaining notes are on the crystal's structure and ground state.", "In our tests on oxides, the gap in r²SCAN with a U missed measured ones by 0.5 eV on average, and was about as often too wide as too narrow.", "r²SCAN+U can choose the wrong magnetic order, or give one to a crystal that really has none."], "caution": "Some of these results are doubtful; see the notes after them.", "values": {"sites": {"Ca1": {"Vzz_1e21_V_per_m2": 3.81, "asymmetry": 0.94, "isotope": "43Ca", "quadrupole_coupling_size_MHz": 3.76, "highest_NQR_line_MHz": 0.729}, "Ca2": {"Vzz_1e21_V_per_m2": -3.66, "asymmetry": 0.12, "isotope": "43Ca", "quadrupole_coupling_size_MHz": 3.61, "highest_NQR_line_MHz": 0.773}, "Ca3": {"Vzz_1e21_V_per_m2": -3.13, "asymmetry": 0.25, "isotope": "43Ca", "quadrupole_coupling_size_MHz": 3.09, "highest_NQR_line_MHz": 0.658}, "Ca4": {"Vzz_1e21_V_per_m2": -1.93, "asymmetry": 0.97, "isotope": "43Ca", "quadrupole_coupling_size_MHz": 1.9, "highest_NQR_line_MHz": 0.366}, "Mn1": {"Vzz_1e21_V_per_m2": -3.01, "asymmetry": 0.07, "isotope": "55Mn", "quadrupole_coupling_size_MHz": 24.0, "highest_NQR_line_MHz": 7.21}, "Mn2": {"Vzz_1e21_V_per_m2": 2.53, "asymmetry": 0.77, "isotope": "55Mn", "quadrupole_coupling_size_MHz": 20.2, "highest_NQR_line_MHz": 5.55}, "Mn3": {"Vzz_1e21_V_per_m2": -2.04, "asymmetry": 0.86, "isotope": "55Mn", "quadrupole_coupling_size_MHz": 16.3, "highest_NQR_line_MHz": 4.4}, "Mn4": {"Vzz_1e21_V_per_m2": 1.22, "asymmetry": 0.86, "isotope": "55Mn", "quadrupole_coupling_size_MHz": 9.71, "highest_NQR_line_MHz": 2.63}, "Mn5": {"Vzz_1e21_V_per_m2": 4.59, "asymmetry": 0.53, "isotope": "55Mn", "quadrupole_coupling_size_MHz": 36.6, "highest_NQR_line_MHz": 10.5}, "Mn6": {"Vzz_1e21_V_per_m2": -2.0, "asymmetry": 0.29, "isotope": "55Mn", "quadrupole_coupling_size_MHz": 15.9, "highest_NQR_line_MHz": 4.7}, "Al1": {"Vzz_1e21_V_per_m2": -1.68, "asymmetry": 0.56, "Vzz_axis": "along b", "isotope": "27Al", "quadrupole_coupling_size_MHz": 5.96, "highest_NQR_line_MHz": 1.69}, "Al2": {"Vzz_1e21_V_per_m2": -1.81, "asymmetry": 0.08, "Vzz_axis": "along b", "isotope": "27Al", "quadrupole_coupling_size_MHz": 6.41, "highest_NQR_line_MHz": 1.92}, "O1": {"Vzz_1e21_V_per_m2": 4.91, "asymmetry": 0.28, "isotope": "17O", "quadrupole_coupling_size_MHz": 3.04, "highest_NQR_line_MHz": 0.898}, "O2": {"Vzz_1e21_V_per_m2": 7.17, "asymmetry": 0.08, "isotope": "17O", "quadrupole_coupling_size_MHz": 4.44, "highest_NQR_line_MHz": 1.33}, "O3": {"Vzz_1e21_V_per_m2": 8.8, "asymmetry": 0.28, "isotope": "17O", "quadrupole_coupling_size_MHz": 5.45, "highest_NQR_line_MHz": 1.61}, "O4": {"Vzz_1e21_V_per_m2": 8.48, "asymmetry": 0.02, "isotope": "17O", "quadrupole_coupling_size_MHz": 5.25, "highest_NQR_line_MHz": 1.57}, "O5": {"Vzz_1e21_V_per_m2": 8.95, "asymmetry": 0.09, "isotope": "17O", "quadrupole_coupling_size_MHz": 5.54, "highest_NQR_line_MHz": 1.66}, "O6": {"Vzz_1e21_V_per_m2": 9.24, "asymmetry": 0.21, "isotope": "17O", "quadrupole_coupling_size_MHz": 5.72, "highest_NQR_line_MHz": 1.7}, "O7": {"Vzz_1e21_V_per_m2": 7.58, "asymmetry": 0.04, "isotope": "17O", "quadrupole_coupling_size_MHz": 4.69, "highest_NQR_line_MHz": 1.41}, "O8": {"Vzz_1e21_V_per_m2": 9.23, "asymmetry": 0.12, "isotope": "17O", "quadrupole_coupling_size_MHz": 5.72, "highest_NQR_line_MHz": 1.71}, "O9": {"Vzz_1e21_V_per_m2": 2.8, "asymmetry": 0.31, "isotope": "17O", "quadrupole_coupling_size_MHz": 1.74, "highest_NQR_line_MHz": 0.511}, "O10": {"Vzz_1e21_V_per_m2": 2.68, "asymmetry": 0.39, "isotope": "17O", "quadrupole_coupling_size_MHz": 1.66, "highest_NQR_line_MHz": 0.484}, "O11": {"Vzz_1e21_V_per_m2": -8.43, "asymmetry": 0.9, "isotope": "17O", "quadrupole_coupling_size_MHz": 5.22, "highest_NQR_line_MHz": 1.4}, "O12": {"Vzz_1e21_V_per_m2": 3.07, "asymmetry": 0.97, "isotope": "17O", "quadrupole_coupling_size_MHz": 1.9, "highest_NQR_line_MHz": 0.506}, "O13": {"Vzz_1e21_V_per_m2": 7.49, "asymmetry": 0.39, "isotope": "17O", "quadrupole_coupling_size_MHz": 4.64, "highest_NQR_line_MHz": 1.35}, "O14": {"Vzz_1e21_V_per_m2": 3.2, "asymmetry": 0.5, "isotope": "17O", "quadrupole_coupling_size_MHz": 1.98, "highest_NQR_line_MHz": 0.57}, "O15": {"Vzz_1e21_V_per_m2": 7.54, "asymmetry": 0.18, "isotope": "17O", "quadrupole_coupling_size_MHz": 4.67, "highest_NQR_line_MHz": 1.39}, "O16": {"Vzz_1e21_V_per_m2": 3.27, "asymmetry": 0.59, "isotope": "17O", "quadrupole_coupling_size_MHz": 2.03, "highest_NQR_line_MHz": 0.573}}}, "structure": {"cell": {"a": 7.429, "b": 7.506, "c": 7.768, "beta": 92.02}, "sites": [["Ca", "2c", 0, 0.2299, 0], ["Ca", "2c", 0.0445, 0.2369, 0.4438], ["Ca", "2c", 0.5265, 0.2323, 0.5006], ["Ca", "2c", 0.5318, 0.2365, 0.9606], ["Mn", "1a", 0.2897, 0, 0.2351], ["Mn", "1a", 0.284, 0, 0.737], ["Mn", "1a", 0.7662, 0, 0.2352], ["Mn", "1a", 0.7837, 0, 0.7386], ["Mn", "1b", 0.2754, 0.5, 0.1903], ["Mn", "1b", 0.7474, 0.5, 0.241], ["Al", "1b", 0.223, 0.5, 0.7453], ["Al", "1b", 0.8065, 0.5, 0.6832], ["O", "1a", 0.0287, 0, 0.2116], ["O", "1a", 0.0352, 0, 0.7715], ["O", "1a", 0.2668, 0, 0.4836], ["O", "1a", 0.3256, 0, -0.0073], ["O", "1a", 0.5353, 0, 0.7121], ["O", "1a", 0.7457, 0, -0.0083], ["O", "1a", 0.7883, 0, 0.4852], ["O", "1b", 0.0176, 0.5, 0.259], ["O", "1b", 0.028, 0.5, 0.6092], ["O", "1b", 0.1477, 0.5, 0.9548], ["O", "1b", 0.5161, 0.5, 0.1092], ["O", "1b", 0.6671, 0.5, 0.4932], ["O", "2c", 0.3051, 0.2553, 0.2606], ["O", "2c", 0.33, 0.2969, 0.7116], ["O", "2c", 0.7502, 0.2505, 0.2306], ["O", "2c", 0.7729, 0.2979, 0.7889]], "relaxed_in": "r²SCAN+U (U = 1.7 eV on Mn)", "starting_structure": "a calculated one from the Materials Project"}, "ground_state": {"method": "r²SCAN+U", "program": "dft", "energy_above_hull_meV_per_atom": 68, "magnetic_order": "ferrimagnetic"}, "notes_on_the_results": {"notes": ["By Löwdin's projections, Al1's p orbital along the axis of Vzz holds 0.46 electrons, and the two across it 0.44 each on average; Al2's p orbital along the axis of Vzz holds 0.47 electrons, and the two across it 0.43 each on average. These counts move charge from anions to cations, so they compare only between sites with like neighbours, and to about 0.03 electron. In our tests an imbalance of under 0.2 electron followed the gradient poorly.", "Where the asymmetry is near 1, Vzz's sign and axis say little.", "The remaining notes are on the crystal's structure and ground state.", "In rougher runs, whose k-points may differ, another magnetic order lies only 1.9 meV per Mn above the one that is given, and has a gap in r²SCAN+U that is about 0.3 eV wider.", "The electrons with a U may settle in several states, and this is the lowest that a search found in this cell."]}, "run_times": {"this_property": ["r²SCAN+U single point with electric field gradients (36 atoms, 96 k-points, spin-polarised): 95 s on 16 vCPUs (AMD EPYC).", "r²SCAN+U single point (36 atoms, 96 k-points, spin-polarised): 2.8 min on 16 vCPUs (AMD EPYC).", "Together these used 70 vCPU-minutes."]}}